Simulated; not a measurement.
{"formula": "BiSbO4", "space_group": "C2/c", "property": "the optical frequencies, with the atoms that move in each", "method": {"name": "lattice dynamics at Γ, starting from the crystal as relaxed in HSE06", "program": "our DFT code", "run_in": "HSE06", "as_run": ["Our DFT code calculated the vibrations at Γ by perturbation theory in HSE06, for the relaxed crystal. The force constants come from a coarser k-mesh than usual, and are corrected by the change that r²SCAN shows between the two."], "in_general": "The harmonic frequencies at the zone centre of the primitive cell are calculated in the ground state's own method and magnetic order, for a metal or an insulator. They leave out the longitudinal shift, anharmonicity and the rest of the zone, so they can't show that a crystal is stable. Against 15 or more crystals' measurements, r²SCAN's and HSE06's highest frequency was typically 2 or 3% off, more if soft. Our DFT code gives the force constants, or VASP the forces on displaced atoms, from which our own scripts take them. The scripts impose the crystal's symmetry and the acoustic sum rule, and find the modes."}, "notes": ["Our DFT code calculated the vibrations at Γ by perturbation theory in HSE06, for the relaxed crystal. The force constants come from a coarser k-mesh than usual, and are corrected by the change that r²SCAN shows between the two."], "values": {"lowest_optical_vibration_at_Γ_in_cm⁻¹": 60, "highest_vibration_at_Γ_without_the_longitudinal_shift_in_cm⁻¹": 801}, "structure": {"cell": {"a": 12.047, "b": 4.9, "c": 5.541, "beta": 103.67}, "sites": [["Bi", "4e", 0, 0.233, 0.25], ["Sb", "4c", 0.25, 0.25, 0], ["O", "8f", 0.0969, 0.0898, 0.9603], ["O", "8f", 0.1889, 0.4769, 0.6998]], "relaxed_in": "HSE06", "starting_structure": "a measured one from the Crystallography Open Database"}, "notes_on_the_results": {"notes": ["Optical vibrations at Γ in cm⁻¹, each with the element that has the largest share of its kinetic energy: 60 (99% Bi), 82 (44% Bi), 122 (46% Sb), 124 (94% O), 143 (98% Bi), 151 (90% Bi), 159 (41% O), 212 (68% O), 215 (80% Sb), 227 (99% O), 243 (97% O), 265 (73% O), 268 (83% O), 278 (70% Sb), 286 (71% Sb), 339 (82% O), 344 (99% O), 375 (89% O), 393 (99% O), 395 (86% O), 406 (100% O), 420 (54% O), 459 (100% O), 466 (100% O), 516 (92% O), 579 (100% O), 604 (100% O), 630 (95% O), 639 (94% O), 681 (95% O), 720 (96% O), 734 (100% O), 801 (100% O). In a polar crystal these are the transverse frequencies.", "Each element's frequency in cm⁻¹, if one of its atoms moved in every primitive cell, all in step, with the other atoms held, as a root mean square over sites and directions: Bi 127, Sb 271 and O 477. The root mean square of all the frequencies at Γ, with the three acoustic ones as zero, is 408 cm⁻¹."]}, "run_times": {"this_calculation": ["Our DFT code, HSE06 DFPT Γ-point phonons with their ground state (12 atoms, 30 k-points): 3.6 min on 16 vCPUs (Intel Xeon).", "Our DFT code, r²SCAN DFPT Γ-point phonons with their ground state, 2 runs (12 atoms): 13 s (60 k-points) and 15 s (30 k-points) on 16 vCPUs.", "Together these used 65 vCPU-minutes."]}}